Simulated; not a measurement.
{"formula": "Hf3ZrPt12", "space_group": "P4/mmm", "property": "relaxed structure and formation energy", "method": {"name": "r²SCAN", "program": "our DFT code", "known_error": "On alloys and other crystals with few anions or none in our tests, it missed measured formation enthalpies by 0.05 eV per atom and volumes by 1.5% on average. Its competing phases and elements may have used any of our builds. Put on one zero, their energies agreed within 0.13 meV per atom in nine of ten, but about one magnetic run in fifty ended in another state."}, "notes": ["A learned potential took the relaxation's first steps, and DFT finished it. No distortion of lower symmetry was looked for, except any that an order of spins or orbitals brings, so the crystal may be unstable against one.", "The values with spin–orbit coupling rest on a further run, with no atom moved. All the others leave it out. In our tests on six compounds, our DFT code and VASP differed by 0.01 eV per atom on average in the coupling's effect on the formation energy.", "The hull is built from a list of measured and predicted phases of these elements, in the same method. Most of those were relaxed by a learned potential and then loosely by DFT, which in a few left the potential's cell as it was.", "In our tests the cohesive energies of 22 transition metals missed by 0.4 eV per atom on average, and a compound carries its elements' errors in proportion.", "The states at the Fermi level are averaged over about 0.1 eV.", "A label such as Hf1 counts that element's sites, in the structure's order.", "The formation energy is relative to hcp Hf, ω-Zr (lower in r²SCAN than its usual form) and fcc Pt.", "Our list of phases has no other structure of this formula, so none was compared."], "values": {"formation_energy_eV_per_atom": -1.135, "energy_above_hull_meV_per_atom": 7, "cohesive_energy_eV_per_atom": 6.94, "band_gap_eV": 0.0, "states_at_fermi_level_per_eV_per_atom": 0.05, "unenhanced_sommerfeld_coefficient_mJ_per_K2_per_mol_of_atoms": 0.12, "density_g_per_cm3": 19.1, "volume_Å3_per_atom": 16.13, "magnetic_order": "none", "formation_energy_with_spin_orbit_eV_per_atom": -1.109, "band_gap_with_spin_orbit_eV": 0.0, "states_at_fermi_level_with_spin_orbit_per_eV_per_atom": 0.05, "dimensions_of_bonding": 3, "is_polar": false, "nearest_neighbours_Å": {"Hf–Pt": 2.83, "Pt–Pt": 2.83, "Zr–Pt": 2.84}, "neighbours": {"Hf1 and Hf2": "12 Pt at 2.83 to 2.84 Å [cuboctahedron]", "Zr": "12 Pt (4 at 2.84 and 8 at 2.85 Å) [cuboctahedron]", "Pt1, Pt3 and Pt4": "8 Pt at 2.83 to 2.84 Å and 4 Hf at 2.83 to 2.84 Å [cuboctahedron]", "Pt2": "4 Zr at 2.84 Å and 8 Pt at 2.85 Å [cuboctahedron]", "Pt5": "2 Hf at 2.83 Å, 8 Pt (2 at 2.83, 4 at 2.84 and 2 at 2.85 Å) and 2 Zr at 2.85 Å [cuboctahedron]"}, "lowest_mixture_of_other_formulas": [{"formula": "HfPt3", "space_group": "P6_3/mmc", "share_of_atoms": 0.75, "formation_energy_eV_per_atom": -1.15, "structure_is_from": "the Materials Project"}, {"formula": "ZrPt3", "space_group": "P6_3/mmc", "share_of_atoms": 0.25, "formation_energy_eV_per_atom": -1.119, "structure_is_from": "the Materials Project"}], "energy_above_that_mixture_meV_per_atom": 7}, "structure": {"cell": {"a": 4.009, "c": 16.053}, "sites": [["Hf", "1a", 0, 0, 0], ["Hf", "2g", 0, 0, 0.2497], ["Zr", "1b", 0, 0, 0.5], ["Pt", "1c", 0.5, 0.5, 0], ["Pt", "1d", 0.5, 0.5, 0.5], ["Pt", "2h", 0.5, 0.5, 0.2494], ["Pt", "4i", 0, 0.5, 0.1247], ["Pt", "4i", 0, 0.5, 0.3742]], "relaxed_in": "r²SCAN", "before_relaxation": {"source": "a calculated one from the Alexandria database", "space_group": "P4/mmm", "cell": {"a": 4.041, "c": 16.112}, "sites": [["Hf", "1a", 0, 0, 0], ["Hf", "2g", 0, 0, 0.2496], ["Zr", "1b", 0, 0, 0.5], ["Pt", "1c", 0.5, 0.5, 0], ["Pt", "1d", 0.5, 0.5, 0.5], ["Pt", "2h", 0.5, 0.5, 0.2493], ["Pt", "4i", 0, 0.5, 0.1247], ["Pt", "4i", 0, 0.5, 0.3739]]}}, "notes_on_the_results": {"notes": ["The relaxed crystal is itself among the listed phases, one from Alexandria.", "No lower state came from starting with parallel spins."]}, "run_times": {"relaxation_and_ground_state": ["The learned potential PET-MAD, first guess at the structure, which DFT may not use (16 atoms): 10 s on 4 vCPUs (AMD EPYC).", "Our DFT code, r²SCAN single point, 4 runs (16 atoms): from 23 s (32 k-points, spin-polarised) to 56 s (144 k-points, spin-polarised, light settings) on 4 vCPUs (Intel Xeon), summing to 2.7 min.", "Our DFT code, r²SCAN single point (16 atoms, 864 k-points): 23 s on 16 vCPUs (Intel Xeon).", "Our DFT code, r²SCAN relaxation (16 atoms, 243 k-points, 4 steps): 18 s on 16 vCPUs (Intel Xeon).", "Our DFT code, r²SCAN single point with band energies (16 atoms, 196 k-points, bands at 103 k-points): 26 s on 16 vCPUs (Intel Xeon).", "Our DFT code, r²SCAN single point with density of states (16 atoms, 98 k-points, 784-point k-mesh for the density of states): 20 s on 16 vCPUs (Intel Xeon).", "Our DFT code, r²SCAN+SOC single point with density of states (16 atoms, 98 k-points, 784-point k-mesh for the density of states): 89 s on 16 vCPUs (Intel Xeon).", "Together these used 59 vCPU-minutes."]}}